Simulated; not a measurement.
{"formula": "K3Rh(C2O4)2Cl2·4H2O", "space_group": "C2/m", "property": "Seebeck coefficient against doping and temperature", "of": {"carriers": "holes"}, "method": {"name": "Boltzmann equation at a constant relaxation time, on HSE06's bands with spin–orbit coupling, as our own script fitted them to its levels and r²SCAN's", "program": "The DFT code and BoltzTraP2 26.3.1", "known_error": "In our only tests with gaps over 1 eV in r²SCAN, on three oxides and TiCoSb, whose gaps reach 2.2 eV, it fell short of all 14 measured coefficients, typically by a third."}, "notes": ["BoltzTraP2 interpolated the bands from 39 k-points that symmetry leaves distinct, and misses further points near the edges by about 1 meV.", "Each mass is that of one parabolic band with as many holes and the same conductivity or Seebeck coefficient.", "The values without an axis are for grains of all orientations side by side. In so low a symmetry the axes are the conductivity's principal ones, which are found anew at each doping and temperature.", "While one sign of carrier conducts, the coefficient depends on how the relaxation time changes with energy, and not on its length. The second set of values has scattering in proportion to the density of states, which in doped crystals missed measurements by more, nearly always falling short, and sometimes had the wrong sign.", "Doping only moves the Fermi level in the static crystal's bands, which is crude at 10²¹ per cm³. Phonon drag and polarons are left out, and whether the crystal can be so doped or so heated isn't calculated.", "The remaining notes are on the crystal's structure and ground state.", "In our tests on compounds of Rh, Ir, Pd, Pt or Au with oxygen or a halogen, the gap in r²SCAN was typically 30 to 50% narrower than HSE06's, which may itself be too wide."], "caution": "Some of these results are doubtful; see the notes after them.", "structure": {"cell": {"a": 11.627, "b": 11.736, "c": 6.251, "beta": 116.91}, "sites": [["K", "2a", 0, 0, 0], ["K", "4h", 0, 0.2673, 0.5], ["Rh", "2b", 0, 0.5, 0], ["H", "8j", 0.131, 0.2454, 0.0864], ["H", "8j", 0.2127, 0.1586, 0.0316], ["C", "8j", 0.2307, 0.434, 0.392], ["O", "8j", 0.1281, 0.1934, 0.9629], ["O", "8j", 0.1234, 0.387, 0.2414], ["O", "8j", 0.1735, 0.1182, 0.4692], ["Cl", "4i", 0.364, 0, 0.1868]], "relaxed_in": "r²SCAN", "starting_structure": "a calculated one from the Materials Project"}, "values": {"net_doping_per_cm3": [1e+18, 1e+19, 1e+20, 1e+21], "seebeck_coefficient_microvolt_per_K": {"300 K": [719, 520, 322, 120], "600 K": [771, 572, 374, 176], "900 K": [809, 610, 412, 216]}, "seebeck_coefficient_with_scattering_by_density_of_states_microvolt_per_K": {"300 K": [681, 483, 287, 106], "600 K": [768, 570, 372, 182], "900 K": [822, 624, 426, 234]}, "seebeck_coefficient_by_axis_microvolt_per_K": {"best conducting": {"300 K": [709, 511, 312, 123], "600 K": [776, 578, 379, 182], "900 K": [818, 619, 421, 226]}, "second": {"300 K": [721, 523, 324, 108], "600 K": [758, 559, 361, 161], "900 K": [789, 590, 392, 193]}, "third": {"300 K": [753, 555, 356, 152], "600 K": [797, 599, 400, 200], "900 K": [836, 638, 439, 242]}}, "conductivity_over_relaxation_time_1e18_per_ohm_m_s": {"300 K": [0.0024, 0.024, 0.23, 1.8], "600 K": [0.0014, 0.014, 0.13, 1.2], "900 K": [0.001, 0.01, 0.1, 0.93]}, "conductivity_over_relaxation_time_by_axis_1e18_per_ohm_m_s": {"best conducting": {"300 K": [0.0033, 0.033, 0.32, 2.5], "600 K": [0.0019, 0.019, 0.19, 1.6], "900 K": [0.0015, 0.015, 0.15, 1.4]}, "second": {"300 K": [0.0032, 0.032, 0.31, 2.4], "600 K": [0.0017, 0.017, 0.17, 1.4], "900 K": [0.0012, 0.012, 0.12, 1.1]}, "third": {"300 K": [0.00066, 0.0066, 0.065, 0.6], "600 K": [0.00048, 0.0048, 0.047, 0.44], "900 K": [0.00041, 0.0041, 0.041, 0.39]}}, "fermi_level_below_the_valence_band_top_eV": {"300 K": [-0.17, -0.11, -0.05, 0.02], "600 K": [-0.39, -0.27, -0.15, -0.02], "900 K": [-0.62, -0.44, -0.26, -0.07]}, "conductivity_mass_in_electron_masses": {"300 K": [12, 12, 12, 15], "600 K": [21, 21, 21, 24], "900 K": [27, 27, 28, 30]}, "seebeck_mass_in_electron_masses": {"300 K": [5.7, 5.7, 5.6, 4.5], "600 K": [4.3, 4.3, 4.2, 3.9], "900 K": [3.8, 3.8, 3.8, 3.7]}, "highest_power_factor_over_relaxation_time_1e10_W_per_m_K2_s": {"300 K": 3.5, "600 K": 3.6, "900 K": 4.3}, "doping_at_that_power_factor_per_cm3": {"300 K": 4e+20, "600 K": 8e+20, "900 K": 1e+21}, "seebeck_coefficient_at_that_power_factor_microvolt_per_K": {"300 K": 198, "600 K": 195, "900 K": 216}, "gap_of_these_bands_eV": 3.89}, "ground_state": {"method": "r²SCAN", "program": "dft", "energy_above_hull_meV_per_atom": 53, "magnetic_order": "none"}, "notes_on_the_results": {"notes": ["The holes are so heavy that they may hop rather than move in bands, which the calculation assumes.", "The bands are r²SCAN's, corrected by a fit to HSE06's own levels at 36 k-points. Near the edges the fit misses a point that is left out of it by about 2 meV, on average.", "The bands have a gap of 3.89 eV, against a gap of 2.42 eV in r²SCAN with spin–orbit coupling.", "Within 0.3 eV of their top, the valence bands have maxima at the zone-boundary point k = (0, 0, 0.5) (one valley), at the zone-boundary point k = (0, 0, 0.5) (one valley, 0.12 eV lower) and at the zone-boundary point k = (0, 0, 0.5) (one valley, 0.25 eV lower). Here k is in the reciprocal axes of the conventional cell. Valleys with a barrier of under 15 meV between them count as one.", "The highest power factor is sought among the dopings of 10¹⁷ to 10²¹ per cm³ that give the coefficient the carriers' own sign, and leave the Fermi level within 0.5 eV of the gap. At 900 K it is still rising at one of those limits."]}, "run_times": {"this_property": ["r²SCAN+SOC single point with band energies, 3 runs (30 atoms, 24 k-points): from 12 s (bands at 6 k-points) to 33 s (bands at 39 k-points) on 16 vCPUs (AMD EPYC), summing to 63 s.", "Gaussian-process model of a hybrid's correction to the bands, 3 runs: 1 s each on 4 vCPUs (Intel Xeon), summing to 3 s.", "HSE06+SOC single point with band energies, 3 runs (30 atoms, 12 k-points, light settings): from 52 s (bands at 9 k-points) to 3.9 min (bands at 12 k-points) on 32 vCPUs, summing to 6.8 min.", "BoltzTraP2, band interpolation and Boltzmann transport (30 atoms, 9 bands, 39 irreducible k-points): 4 s on 4 vCPUs (Intel Xeon).", "BoltzTraP2, band interpolation and search for valleys (30 atoms, 9 bands, 39 irreducible k-points): 2 s on 4 vCPUs (Intel Xeon).", "Together these used 3.9 vCPU-hours."]}}